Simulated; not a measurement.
{"formula": "W10O29", "space_group": "P2/m", "property": "a structure, formation energy and energy above competing phases from up to four learned potentials", "method": {"name": "a look by learned potentials, starting from the crystal as relaxed in r²SCAN+U (U = 3 eV on W)", "program": "UPET 0.3.1; MACE 0.3.16; ASE 3.30", "run_in": "the learned potential PET-OMATPES", "as_run": ["Learned potentials relaxed the crystal again, with its symmetry kept, so the structure and all values here come from their relaxations and not from DFT's. They give no moments and no gap. This is PET-OMATPES's structure."], "in_general": "Up to four learned potentials, and not DFT, relax the crystal, its elements and its likeliest competing phases: PET-MAD 1.6 and PET-OMATPES, which learned r²SCAN, and PET-OMat and MACE-MPA-0, which learned PBE. The first that suits it gives the values. None has dispersion or tells magnetic orders apart. For nine in ten dense, nonmagnetic crystals, volume was within 1% of r²SCAN's, and energy above competing phases within 25 meV per atom. ASE relaxes each structure, and our own scripts compare their energies. A gas is taken as a solid, with a fixed correction to r²SCAN's gas in the potentials that learned that functional."}, "notes": ["potential | learned from | space group | volume (Å³ per atom) | formation energy (eV per atom) | height above the lowest mixture (meV per atom)", "PET-OMATPES learned plain r²SCAN, with no Hubbard U and no fitted references, so its energies aren't on the scale of a ground state in r²SCAN+U.", "Fixed settings of the potentials' relaxations of a crystal and its competing phases, unless a run says otherwise: BFGS moves the atoms and the cell together, in steps of up to 0.15 Å, until the forces are under 0.003 eV/Å or ten energies in a row lie within 0.04 meV per atom. It stops after 300 steps, or fewer in a cell of over 20 atoms, and has then settled only if its energy moved by under 2 meV per atom in the last fifth of those steps."], "structure": {"cell": {"a": 12.139, "b": 3.775, "c": 23.65, "beta": 94.77}, "sites": [["W", "2m", 0.0115, 0, 0.8232], ["W", "2m", 0.1155, 0, 0.3299], ["W", "2m", 0.1424, 0, 0.9731], ["W", "2m", 0.176, 0, 0.619], ["W", "2m", 0.2358, 0, 0.4861], ["W", "2m", 0.276, 0, 0.1225], ["W", "2m", 0.3037, 0, 0.7732], ["W", "2m", 0.4028, 0, 0.2755], ["W", "2m", 0.4325, 0, 0.9255], ["W", "2m", 0.4747, 0, 0.5682], ["O", "1a", 0, 0, 0], ["O", "1d", 0.5, 0, 0], ["O", "2m", 0.0371, 0, 0.6381], ["O", "2m", 0.0507, 0, 0.2591], ["O", "2m", 0.081, 0, 0.8954], ["O", "2m", 0.1254, 0, 0.5322], ["O", "2m", 0.1263, 0, 0.1537], ["O", "2m", 0.1629, 0, 0.7907], ["O", "2m", 0.1719, 0, 0.4158], ["O", "2m", 0.2098, 0, 0.0505], ["O", "2m", 0.252, 0, 0.687], ["O", "2m", 0.2562, 0, 0.3124], ["O", "2m", 0.2908, 0, 0.9483], ["O", "2m", 0.3197, 0, 0.5735], ["O", "2m", 0.3346, 0, 0.2061], ["O", "2m", 0.3689, 0, 0.8446], ["O", "2m", 0.4012, 0, 0.4795], ["O", "2m", 0.4178, 0, 0.1028], ["O", "2m", 0.4576, 0, 0.7429], ["O", "2m", 0.4657, 0, 0.3618], ["O", "2n", 0.0209, 0.5, 0.8172], ["O", "2n", 0.1077, 0.5, 0.3385], ["O", "2n", 0.1445, 0.5, 0.9729], ["O", "2n", 0.1822, 0.5, 0.6108], ["O", "2n", 0.2517, 0.5, 0.488], ["O", "2n", 0.2699, 0.5, 0.129], ["O", "2n", 0.3122, 0.5, 0.7651], ["O", "2n", 0.3964, 0.5, 0.2854], ["O", "2n", 0.4374, 0.5, 0.9221], ["O", "2n", 0.4725, 0.5, 0.5625]], "relaxed_in": "r²SCAN+U (U = 3 eV on W)", "starting_structure": "a measured one from the Crystallography Open Database"}, "values": {"volume_in_a_learned_potential_at_its_own_relaxed_structure_in_Å³_per_atom": 13.93, "formation_energy_in_a_learned_potential_at_its_own_relaxed_structures_in_eV_per_atom": -2.248, "energy_above_competing_phases_in_a_learned_potential_at_its_own_relaxed_structures_in_meV_per_atom": 4}, "notes_on_the_results": {"notes": ["Learned potentials relaxed the crystal again, with its symmetry kept, so the structure and all values here come from their relaxations and not from DFT's. They give no moments and no gap. This is PET-OMATPES's structure.", "Relaxed W₁₀O₂₉: space group P2/m, 78 atoms in the primitive cell, 13.93 Å³ per atom, 7.04 g/cm³", "{\"group\": \"P2/m\", \"cell\": {\"a\": 12.138, \"b\": 3.786, \"c\": 23.724, \"beta\": 94.63}, \"sites\": [[\"W\", \"2m\", 0.0134, 0, 0.8238], [\"W\", \"2m\", 0.1157, 0, 0.3295], [\"W\", \"2m\", 0.144, 0, 0.9741], [\"W\", \"2m\", 0.1753, 0, 0.6191], [\"W\", \"2m\", 0.2353, 0, 0.4861], [\"W\", \"2m\", 0.2751, 0, 0.1235], [\"W\", \"2m\", 0.3043, 0, 0.7732], [\"W\", \"2m\", 0.4031, 0, 0.2757], [\"W\", \"2m\", 0.4339, 0, 0.9253], [\"W\", \"2m\", 0.4744, 0, 0.568], [\"O\", \"1a\", 0, 0, 0], [\"O\", \"1d\", 0.5, 0, 0], [\"O\", \"2m\", 0.0358, 0, 0.6379], [\"O\", \"2m\", 0.0513, 0, 0.2591], [\"O\", \"2m\", 0.0815, 0, 0.8955], [\"O\", \"2m\", 0.1239, 0, 0.5319], [\"O\", \"2m\", 0.1271, 0, 0.1541], [\"O\", \"2m\", 0.1613, 0, 0.7905], [\"O\", \"2m\", 0.1728, 0, 0.4159], [\"O\", \"2m\", 0.2096, 0, 0.0506], [\"O\", \"2m\", 0.2504, 0, 0.687], [\"O\", \"2m\", 0.258, 0, 0.3123], [\"O\", \"2m\", 0.2908, 0, 0.9484], [\"O\", \"2m\", 0.32, 0, 0.5734], [\"O\", \"2m\", 0.3352, 0, 0.206], [\"O\", \"2m\", 0.3685, 0, 0.8447], [\"O\", \"2m\", 0.4018, 0, 0.4794], [\"O\", \"2m\", 0.4186, 0, 0.1032], [\"O\", \"2m\", 0.4554, 0, 0.7427], [\"O\", \"2m\", 0.4666, 0, 0.3617], [\"O\", \"2n\", 0.0183, 0.5, 0.8172], [\"O\", \"2n\", 0.1099, 0.5, 0.3388], [\"O\", \"2n\", 0.1446, 0.5, 0.973], [\"O\", \"2n\", 0.1825, 0.5, 0.6105], [\"O\", \"2n\", 0.2527, 0.5, 0.4888], [\"O\", \"2n\", 0.2714, 0.5, 0.1285], [\"O\", \"2n\", 0.3093, 0.5, 0.7653], [\"O\", \"2n\", 0.3985, 0.5, 0.2847], [\"O\", \"2n\", 0.4365, 0.5, 0.922], [\"O\", \"2n\", 0.4733, 0.5, 0.5625]]}", "Neighbours: W1, W2, W3, W4, W6, W7, W8 and W9 have 6 O at 1.79 to 2.14 Å [WO₆ octahedron, uneven bonds, angles 72 to 101°]. W5 has 6 O at 1.78 to 2.24 Å [WO₆ octahedron, uneven bonds, angles 72 to 106°]. W10 has 6 O (5 at 1.76 to 1.95 and 1 at 2.21 Å) [WO₆ octahedron, uneven bonds, angles 74 to 106°]. O1, O2, O5, O7, O8, O10, O13, O16, O18, O21, O22, O23, O24, O25, O26, O27, O28, O29 and O30 have 2 W at 1.81 to 2.02 Å (166 to 180° apart). O3, O4, O9, O11, O12, O15, O19 and O20 have 2 W (1 at 1.76 to 1.81 and 1 at 2.03 to 2.12 Å) (168 to 177° apart). O6 has 2 W at 1.80 and 2.11 Å (114° apart). O14 has 3 W (1 at 1.89, 1 at 2.14 and 1 at 2.24 Å). O17 has 3 W (1 at 1.95, 1 at 2.04 and 1 at 2.21 Å). The shortest W–W distance is 3.29 Å.", "PET-OMATPES | r²SCAN | P2/m | 13.93 | −2.248 | 4", "PET-OMat | PBE | P2/m | 14.43 | not given | not given", "MACE-MPA-0 | PBE | P2/m | 14.55 | not given | not given", "Each potential's energies are on its own scale. It relaxed the elements too, and the listed phases that were likeliest to compete: 11 compounds of other formulas. In PET-OMATPES the energy above these competing phases is 4 meV per atom, which is the height above the mixture.", "PET-MAD is left out, since it learned from calculations without spin. PET-OMat and MACE-MPA-0 learned the oxides and fluorides of W with a Hubbard U and the metal without, so those energies can't be compared. Given the above, the following numbers count as no result, and can be far off. PET-MAD gave a volume of 13.77 Å³ per atom, a formation energy of −2.319 eV per atom and a height of 6 meV per atom above the lowest mixture. PET-OMat gave a formation energy of −0.530 eV per atom and a height of 43 meV per atom above the lowest mixture. MACE-MPA-0 gave a formation energy of −0.447 eV per atom and a height of 35 meV per atom above the lowest mixture.", "In PET-OMATPES, the lowest mixture is 90% W₉O₂₆ (structure by analogy, space group P2/c) and 10% WO₃ (from the Materials Project, space group Pbcn), by atoms. In PET-OMat, it is 99.2% WO₃ (from the Materials Project, space group Pm-3m, relaxed from P4/nmm) and 0.9% elemental W (space group Im-3m), by atoms. In MACE-MPA-0, it is 99.2% WO₃ (from the Materials Project, space group P-1) and 0.9% elemental W (space group Im-3m), by atoms. In PET-MAD, it is 64% W₉O₂₆ (structure by analogy, space group P2/c) and 36% W₂₅O₇₃ (from the Materials Project, space group P2/c), by atoms.", "Relaxing the crystal took 29 steps in PET-OMATPES (from PET-MAD's result), 37 steps in PET-OMat and 29 steps in MACE-MPA-0."]}, "run_times": {"this_calculation": ["The learned potentials MACE-MPA-0, PET-MAD, PET-OMat and PET-OMATPES, relaxation in each, 15 runs: from 26 s (1 atom) to 98 s (67 atoms) on 4 vCPUs, summing to 17 min.", "The learned potentials MACE-MPA-0, PET-MAD, PET-OMat and PET-OMATPES, relaxation in each (196 atoms): 4.3 min on 16 vCPUs (AMD EPYC).", "Together these used 2.2 vCPU-hours."]}}